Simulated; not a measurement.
{"formula": "Zr2NiIr", "space_group": "P2_1/m", "property": "optical response and colour of a metal", "method": {"name": "r²SCAN", "program": "dft", "known_error": "In our tests on 21 metals, its reflectance near 633 nm missed the measured one by 4 percentage points in the median, but by 19 to 28 in copper, TiN and AuAl₂, and in an earlier test by 38 in VN."}, "notes": ["The spectrum is that of independent particles, without local fields or spin–orbit coupling. The free electrons' damping isn't calculated, but taken as 0.1 eV. The transitions between bands are smeared by 0.1 eV, and their lifetimes, which would smooth peaks and dips, are left out.", "A reflectance is a flat surface's at normal incidence, and the colour is that of its mirror reflection in daylight. They and ε are means over polarisations. The film is free-standing and has that mean ε, and the sunlight is AM1.5G. The sphere is far smaller than the wavelength, and a value for a range is a mean over photon energy.", "The lowest plasmon is taken as the first energy at which ε₁ rises through zero with an ε₂ under 2, or under 5 if that zero is sharp. The strongest peak of energy loss can lie far higher. Over 8 eV ε₁ often grazes zero, so the plasmon can be many eV wide, and another zero could have counted. Its energy hasn't been tested against measurement."], "structure": {"cell": {"a": 5.297, "b": 4.189, "c": 6.632, "beta": 107.61}, "sites": [["Zr", "2e", 0.213, 0.25, 0.4317], ["Zr", "2e", 0.2227, 0.25, 0.933], ["Ni", "2e", 0.6766, 0.25, 0.3008], ["Ir", "2e", 0.6743, 0.25, 0.7873]], "relaxed_in": "r²SCAN", "starting_structure": "a calculated one from the Open Quantum Materials Database"}, "values": {"unscreened_plasma_energy_of_free_electrons_eV": 3.88, "least_unscreened_plasma_energy_over_polarisations_eV": 3.29, "polarisation_of_plasmon_and_onset": "in the direction in which the crystal conducts best", "lowest_plasmon_eV": 14.23, "interband_onset_eV": null, "reflectance_percent": {"450 nm": 49, "550 nm": 56, "633 nm": 56, "650 nm": 57}, "permittivity_at_633_nm": {"ε1": -0.6, "ε2": 23}, "interband_ε2": {"0.5 eV": 67, "0.75 eV": 54, "1 eV": 36, "1.25 eV": 30, "1.5 eV": 29, "2 eV": 23, "3 eV": 16, "5 eV": 12}, "plasmonic_quality_−ε1/ε2_at_633_nm": 0.03, "colour_CIELAB": {"L*": 79, "a*": -1, "b*": 6, "C*": 6}, "sunlight_absorbed_by_an_opaque_piece_percent": 41, "daylight_through_a_10_nm_film_percent": 21, "width_of_hyperbolic_range_eV": 0.0, "absorption_of_a_small_sphere_in_water_um2_per_um3": {"400 to 700 nm": 14, "700 to 1350 nm": 4.6}, "mean_interband_ε2_from_800_to_2500_nm": 41}, "ground_state": {"method": "r²SCAN", "program": "dft", "energy_above_hull_meV_per_atom": 0, "magnetic_order": "none"}, "notes_on_the_results": {"notes": ["The free electrons' plasma energy is 3.88 eV (4.3 at 6° from c, 4.0 along b and 3.3 nearly perpendicular to the bc plane). The plasmon is given for light polarised in the direction in which the crystal conducts best. That polarisation's ε₁ first rises through zero at 3.26 eV, but with an ε₂ of 13 that is too damped to count as a plasmon. The lowest zero that is sharp, or has little loss, is the plasmon at 14.23 eV.", "For light polarised in the direction in which the crystal conducts best, the ε₂ of the transitions between bands is already over 1 at 0.3 eV, the lowest energy that is looked at, so no onset is given. A clear window, in which it stays under 1 just above the plasmon, is looked for only where the plasmon lies under 5 eV.", "At 633 nm, by axis, ε is −6.7 + 25i at 6° from c, 1.3 + 24i along b and 3.5 + 20i nearly perpendicular to the bc plane. Depending on the polarisation, the reflectance runs from 51 to 62%, a contrast of 11 points.", "The absorption of a small sphere of it in water has no strong, clear peak between 0.5 and 5 eV, but rises to 46 μm² per μm³ by 5 eV. The sphere's plasmon needs ε₁ near −3.5 and a small ε₂.", "From 1.11 eV to 3.25 eV, ε₁ is negative for one polarisation and positive for another, and that is the widest of several such stretches. But to count as hyperbolic it has to be larger in size than ε₂ in both, and no such range is 0.05 eV wide. Within that stretch it comes nearest at 1.25 eV, where ε is −9.5 + 36i at 6° from c and 5.7 + 22i nearly perpendicular to the bc plane."]}, "run_times": {"this_property": ["r²SCAN single point with independent-particle optics (8 atoms, 420 k-points, 210-point k-mesh for the optics, 142 bands, k·p interpolation between the k-points): 3.0 min on 4 vCPUs (Intel Xeon)."]}}